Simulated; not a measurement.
{"series": "Pt adatoms on faces of Ni", "what_changes": "the face", "about": "These values are gathered from the members' own records, and the series may have further members that aren't given here. A pair of members is compared in the methods that have both. The methods disagree on it if two put it in opposite orders, each by more than any stated margin, and it's otherwise too close to tell if one is within that margin. Signs are counted likewise. A percentage is null where the mean size is within the margin. Agreement between methods doesn't show that they're right.", "quantities": [{"quantity": "barrier for hopping, in the easiest direction, in eV", "methods_and_checks": ["Plane-wave PAW in the DFT code. Sites and paths were searched on a learned potential that was corrected to each member's first method, and were converged in every semilocal one, while any hybrid's values are single points. A barrier for hopping is the highest saddle on the lowest route that was found from the adatom's lowest site to a copy of it, less that site's energy. On flat faces, mostly of metals, r²SCAN+rVV10's barriers have a median error of 26% against 87 measurements, which misses our mark of 20%."], "members": [{"member": "Ni(100)", "RPBE": 0.915, "r²SCAN+rVV10": 1.071}, {"member": "Ni(110)", "RPBE": 0.515, "r²SCAN+rVV10": 0.622}, {"member": "Ni(111)", "RPBE": 0.083, "r²SCAN+rVV10": 0.114}], "agreement": {"margin": 0.02, "r²SCAN+rVV10 against RPBE": {"on_each_member's_sign": {"agree": 3, "disagree": 0}, "on_each_pair's_order": {"agree": 3, "disagree": 0}, "mean_difference": 0.098, "mean_absolute_difference_as_percent_of_the_mean_size": 19.4, "mean_absolute_difference_in_changes_between_members_as_percent_of_their_mean_size": 15.0}}}, {"quantity": "barrier for exchange with a surface atom, in eV", "methods_and_checks": ["Plane-wave PAW in the DFT code. Sites and paths were searched on a learned potential that was corrected to each member's first method, and were converged in every semilocal one, while any hybrid's values are single points. In an exchange the adatom takes a surface atom's place, and that atom becomes the adatom. On flat faces, mostly of metals, r²SCAN+rVV10's barriers have a median error of 26% against 87 measurements, which misses our mark of 20%."], "members": [{"member": "Ni(100)", "RPBE": 1.064, "r²SCAN+rVV10": 1.168}, {"member": "Ni(110)", "RPBE": 0.484, "r²SCAN+rVV10": 0.514}], "agreement": {"margin": 0.02, "r²SCAN+rVV10 against RPBE": {"on_each_member's_sign": {"agree": 2, "disagree": 0}, "on_each_pair's_order": {"agree": 1, "disagree": 0}, "mean_difference": 0.067, "mean_absolute_difference_as_percent_of_the_mean_size": 8.7, "mean_absolute_difference_in_changes_between_members_as_percent_of_their_mean_size": 12.8}}}, {"quantity": "adsorption energy, in eV", "methods_and_checks": ["Plane-wave PAW in the DFT code. Sites and paths were searched on a learned potential that was corrected to each member's first method, and were converged in every semilocal one, while any hybrid's values are single points. An adsorption energy is from the clean slab and the free atom, and is negative where the atom binds. Against 26 measured adsorption energies of metal atoms, nearly all on metals, r²SCAN+rVV10's median error is 26% (0.53 eV; always guessing the measured median gives 15%), and it binds too strongly in 21. That misses our mark of 10%."], "members": [{"member": "Ni(100)", "RPBE": -4.711, "r²SCAN+rVV10": -5.878}, {"member": "Ni(110)", "RPBE": -4.982, "r²SCAN+rVV10": -6.057}, {"member": "Ni(111)", "RPBE": -4.117, "r²SCAN+rVV10": -5.09}], "agreement": {"margin": 0.02, "r²SCAN+rVV10 against RPBE": {"on_each_member's_sign": {"agree": 3, "disagree": 0}, "on_each_pair's_order": {"agree": 3, "disagree": 0}, "mean_difference": -1.07, "mean_absolute_difference_as_percent_of_the_mean_size": 23.3, "mean_absolute_difference_in_changes_between_members_as_percent_of_their_mean_size": 22.4}}}]}